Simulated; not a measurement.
{"formula": "Y3ScO6", "space_group": "Ia-3", "property": "Seebeck coefficient against doping and temperature", "of": {"carriers": "holes"}, "method": {"name": "Boltzmann equation at a constant relaxation time, on HSE06's bands with spin–orbit coupling, as our own script fitted them to its levels and r²SCAN's", "program": "The DFT code and BoltzTraP2 26.3.1"}, "notes": ["BoltzTraP2 interpolated the bands from 44 k-points that symmetry leaves distinct, and misses further points near the edges by about 2 meV.", "Each mass is that of one parabolic band with as many holes and the same conductivity or Seebeck coefficient.", "While one sign of carrier conducts, the coefficient depends on how the relaxation time changes with energy, and not on its length. The second set of values has scattering in proportion to the density of states, which in doped crystals missed measurements by more, nearly always falling short, and sometimes had the wrong sign.", "Doping only moves the Fermi level in the static crystal's bands, which is crude at 10²¹ per cm³. Phonon drag and polarons are left out, and whether the crystal can be so doped or so heated isn't calculated.", "The remaining notes are on the crystal's structure and ground state.", "The gap in r²SCAN is typically 20 to 30% too narrow, by our tests."], "caution": "Some of these results are doubtful; see the notes after them.", "values": {"net_doping_per_cm3": [1e+18, 1e+19, 1e+20, 1e+21], "seebeck_coefficient_microvolt_per_K": {"300 K": [756, 557, 359, 164], "600 K": [806, 608, 409, 210], "900 K": [837, 638, 440, 241]}, "seebeck_coefficient_with_scattering_by_density_of_states_microvolt_per_K": {"300 K": [722, 524, 328, 146], "600 K": [800, 601, 403, 208], "900 K": [830, 631, 433, 234]}, "conductivity_over_relaxation_time_1e18_per_ohm_m_s": {"300 K": [0.0055, 0.055, 0.55, 5.0], "600 K": [0.0039, 0.039, 0.39, 3.6], "900 K": [0.003, 0.03, 0.3, 2.8]}, "fermi_level_below_the_valence_band_top_eV": {"300 K": [-0.17, -0.11, -0.05, 0.02], "600 K": [-0.4, -0.28, -0.16, -0.03], "900 K": [-0.63, -0.45, -0.28, -0.09]}, "conductivity_mass_in_electron_masses": {"300 K": [5.1, 5.1, 5.2, 5.7], "600 K": [7.2, 7.2, 7.3, 7.8], "900 K": [9.3, 9.3, 9.4, 9.9]}, "seebeck_mass_in_electron_masses": {"300 K": [7.6, 7.6, 7.6, 7.0], "600 K": [5.6, 5.6, 5.6, 5.2], "900 K": [4.8, 4.8, 4.7, 4.5]}, "highest_power_factor_over_relaxation_time_1e10_W_per_m_K2_s": {"300 K": 14, "600 K": 16, "900 K": 17}, "doping_at_that_power_factor_per_cm3": {"300 K": 8e+20, "600 K": 1e+21, "900 K": 1e+21}, "seebeck_coefficient_at_that_power_factor_microvolt_per_K": {"300 K": 180, "600 K": 210, "900 K": 241}, "gap_of_these_bands_eV": 5.35}, "structure": {"cell": {"a": 10.421}, "sites": [["Y", "24d", 0.2856, 0, 0.25], ["Sc", "8a", 0, 0, 0], ["O", "48e", 0.0921, 0.1357, 0.6277]], "relaxed_in": "r²SCAN", "starting_structure": "an ordered model of a disordered alloy, made by putting other elements into a structure from the Materials Project or the Crystallography Open Database and relaxing it with the learned potential PET-OMat"}, "ground_state": {"method": "r²SCAN", "program": "dft", "energy_above_hull_meV_per_atom": 29, "magnetic_order": "none"}, "notes_on_the_results": {"notes": ["The holes are so heavy that they may hop rather than move in bands, which the calculation assumes.", "The bands are r²SCAN's, corrected by a fit to HSE06's own levels at 33 k-points. Near the edges the fit misses a point that is left out of it by about 2 meV, on average.", "The bands have a gap of 5.35 eV, against a gap of 4.32 eV in r²SCAN with spin–orbit coupling.", "Within 0.3 eV of their top, the valence bands have maxima at Γ (one valley, shared by 2 bands), at Γ (one valley, 0.04 eV lower), at N (one valley, 0.21 eV lower), at H (one valley, 0.23 eV lower) and further off at other points. Valleys with a barrier of under 15 meV between them count as one.", "The highest power factor is sought among the dopings of 10¹⁷ to 10²¹ per cm³ that give the coefficient the carriers' own sign, and leave the Fermi level within 0.5 eV of the gap. At 600 and 900 K it is still rising at one of those limits.", "The remaining notes are on the crystal's structure and ground state.", "The crystal lies 29 meV per atom above another structure of this formula, one built by analogy with a form of Ho₃ScO₆, in space group R-3."], "on_the_method": {"known_error": "In our only tests with gaps over 1 eV in r²SCAN, on three oxides and TiCoSb, whose gaps reach 2.2 eV, it fell short of all 14 measured coefficients, typically by a third."}}, "run_times": {"this_property": ["r²SCAN+SOC single point with band energies, 6 runs (40 atoms, 3×3×3 k-mesh): from 16 s (bands at 4 k-points) to 46 s (bands at 24 k-points) on 16 vCPUs (AMD EPYC), summing to 3.0 min.", "Gaussian-process model of a hybrid's correction to the bands, 3 runs: 1 to 2 s each on 4 vCPUs (AMD EPYC), summing to 5 s.", "HSE06+SOC single point with band energies, 5 runs (40 atoms, 2×2×2 k-mesh, bands at 6 k-points, light settings): 2.3 to 5.3 min each on 32 vCPUs, summing to 18 min.", "BoltzTraP2, band interpolation and Boltzmann transport (40 atoms, 35 bands, 44 irreducible k-points): 9 s on 4 vCPUs (AMD EPYC).", "BoltzTraP2, band interpolation and search for valleys (40 atoms, 35 bands, 44 irreducible k-points): 3 s on 4 vCPUs (AMD EPYC).", "Together these used 10 vCPU-hours."]}}